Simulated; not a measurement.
{"formula": "C12H10MnN4O10", "space_group": "C2/c", "property": "relaxed structure and formation energy", "method": {"name": "r²SCAN+rVV10", "program": "dft", "known_error": "On molecular and organic crystals with hydrogen in our tests, none with a Hubbard U, it put 14 formation energies 0.1 eV per atom below their measured enthalpies, and made volumes 5% too small, on average. Its competing phases and elements may have used any of our builds. Put on one zero, their energies agreed within 0.13 meV per atom in nine of ten, but about one magnetic run in fifty ended in another state."}, "notes": ["The hull is built from a list of measured and predicted phases of these elements, in the same method. Most of those were relaxed by a learned potential and then loosely by DFT, which in a few left the potential's cell as it was.", "In our tests the cohesive energies of 22 transition metals missed by 0.4 eV per atom on average, and a compound carries its elements' errors in proportion.", "The formation energy leaves out zero-point energy, which matters with so much hydrogen.", "An organic compound can lie far above the hull and still keep, since its bonds change only over high barriers.", "The groups are judged by their atoms' distances, and leave out bonds to metals.", "A label such as C1 counts that element's sites, in the structure's order.", "The formation energy is relative to antiferromagnetic δ-Mn (lower in r²SCAN+rVV10 than its usual form), graphite, O₂ molecules, N₂ molecules and H₂ molecules.", "Our list of phases has no other structure of this formula, so none was compared.", "Without a U, the gap in r²SCAN+rVV10 of a compound with moments on an open d shell can be several times too narrow.", "r²SCAN+rVV10 can choose the wrong magnetic order, or give one to a crystal that really has none."], "caution": "Some of these results are doubtful; see the notes after them.", "values": {"formation_energy_eV_per_atom": -0.633, "energy_above_hull_meV_per_atom": 192, "cohesive_energy_eV_per_atom": 5.15, "band_gap_eV": 1.15, "gap_is_direct": true, "least_direct_gap_eV": 1.15, "density_g_per_cm3": 2.05, "volume_Å3_per_atom": 9.32, "magnetic_order": "antiferromagnetic", "kind_of_order_is_decided_in_this_method": false, "net_moment_μB_per_formula_unit": 0.0, "covalent_groups_of_non_metals_per_formula_unit": {"C6H2N2O4": 2, "H3O": 2}, "dimensions_of_bonding": 1, "is_polar": false, "nearest_neighbours_Å": {"O–H": 1.02, "C–H": 1.08, "C–O": 1.25, "C–N": 1.33, "Mn–O": 2.13}, "neighbours": {"Mn": "4 O (2 at 2.13 and 2 at 2.14 Å) and 2 N at 2.27 Å", "C1 and C2": "1 N at 1.34 Å and 2 C at 1.39 to 1.51 Å", "C3 and C4": "2 O at 1.25 to 1.26 Å (126° apart) and 1 C at 1.50 to 1.51 Å", "C5 and C6": "1 H at 1.08 Å, 1 N at 1.33 Å and 1 C at 1.39 Å (N–C–C 120 to 121°)", "O1 and O3": "1 C at 1.25 to 1.26 Å and 1 Mn at 2.13 to 2.14 Å (C–O–Mn 119 to 130°)", "O2": "1 C at 1.25 Å", "O4": "3 H (1 at 1.02, 1 at 1.04 and 1 at 1.06 Å)", "O5": "1 C at 1.25 Å and 1 H at 1.42 Å", "N1": "2 C at 1.33 and 1.34 Å (119° apart) and 1 Mn at 2.27 Å", "N2": "2 C at 1.33 and 1.34 Å (119° apart)", "H1": "1 O at 1.04 Å, facing 1 O at 1.46 Å (O–H···O 175°)", "H2": "1 O at 1.02 Å, facing 1 N at 1.64 Å (O–H···N 174°)", "H3 and H5": "1 C at 1.08 Å", "H4": "2 O at 1.06 and 1.42 Å (173° apart)"}, "lowest_mixture_of_other_formulas": [{"formula": "NH4HCO3", "space_group": "Pccn", "share_of_atoms": 0.405, "formation_energy_eV_per_atom": -0.965, "structure_is_from": "the Materials Project"}, {"formula": "C3H3O3N3", "space_group": "C2/c", "share_of_atoms": 0.27, "formation_energy_eV_per_atom": -0.711, "structure_is_from": "the Materials Project"}, {"formula": "C", "share_of_atoms": 0.189}, {"formula": "MnCO3", "space_group": "R-3c", "share_of_atoms": 0.135, "formation_energy_eV_per_atom": -1.782, "structure_is_from": "the Materials Project"}], "energy_above_that_mixture_meV_per_atom": 192}, "structure": {"cell": {"a": 14.279, "b": 8.247, "c": 12.837, "beta": 114.11}, "sites": [["Mn", "4e", 0, 0.0112, 0.25], ["C", "8f", 0.0085, 0.1873, 0.9542], ["C", "8f", 0.0174, 0.2754, 0.4687], ["C", "8f", 0.0568, 0.3183, 0.1514], ["C", "8f", 0.1161, 0.1336, 0.9784], ["C", "8f", 0.1599, 0.1885, 0.6743], ["C", "8f", 0.185, 0.2819, 0.5989], ["O", "8f", 0.0851, 0.2071, 0.2245], ["O", "8f", 0.0789, 0.4654, 0.1697], ["O", "8f", 0.1278, 0.0401, 0.9071], ["O", "8f", 0.1427, 0.4405, 0.872], ["O", "8f", 0.186, 0.1846, 0.0687], ["N", "8f", 0.0631, 0.1453, 0.6478], ["N", "8f", 0.1139, 0.3253, 0.4977], ["H", "8f", 0.1196, 0.516, 0.289], ["H", "8f", 0.1365, 0.4676, 0.4222], ["H", "8f", 0.2174, 0.1519, 0.7568], ["H", "8f", 0.2174, 0.3905, 0.9029], ["H", "8f", 0.2628, 0.3237, 0.6215]], "relaxed_in": "r²SCAN+rVV10", "before_relaxation": {"source": "a measured one from the Crystallography Open Database", "space_group": "C2/c", "cell": {"a": 14.484, "b": 8.48, "c": 13.087, "beta": 114.75}, "sites": [["Mn", "4e", 0, 0.0108, 0.25], ["C", "8f", 0.0102, 0.1882, 0.9522], ["C", "8f", 0.015, 0.2723, 0.4719], ["C", "8f", 0.0583, 0.3091, 0.1493], ["C", "8f", 0.116, 0.1298, 0.9772], ["C", "8f", 0.1561, 0.1976, 0.6771], ["C", "8f", 0.1806, 0.2849, 0.6024], ["O", "8f", 0.0825, 0.2001, 0.2193], ["O", "8f", 0.0834, 0.4503, 0.1691], ["O", "8f", 0.127, 0.0397, 0.9073], ["O", "8f", 0.1452, 0.453, 0.8687], ["O", "8f", 0.1857, 0.1749, 0.068], ["N", "8f", 0.0612, 0.1513, 0.6509], ["N", "8f", 0.1104, 0.3229, 0.5001], ["H", "8f", 0.124, 0.496, 0.29], ["H", "8f", 0.138, 0.469, 0.411], ["H", "8f", 0.207, 0.168, 0.748], ["H", "8f", 0.217, 0.403, 0.899], ["H", "8f", 0.245, 0.323, 0.618]]}}, "measured": ["Measured at 293 K: a = 14.484 Å, b = 8.480 Å, c = 13.087 Å and β = 114.75° (Nepveu et al., Acta Crystallographica C, 1993; COD 2001439). The relaxed volume is 5.5% smaller. In the measured cell, the relaxed fractional coordinates put every atom but H within 0.15 Å of its measured place, and every H within 0.25 Å. A measured place of H is often rough, above all where it was found with X-rays, which hardly see H and put it too near the atom that it is bonded to."], "notes_on_the_results": {"notes": ["DFT reaches this structure both by itself and after a learned potential has taken the relaxation's first steps. No distortion of lower symmetry was looked for, except any that an order of spins or orbitals brings, so the crystal may be unstable against one.", "The lowest orders that were compared lie within 1 meV per magnetic atom of each other, so in this method the crystal would order only below about 10 K, if at all, unless other pairs of spins couple more strongly.", "Its volume ends 5% smaller than in the measured structure from which it began. The calculation leaves out thermal and zero-point expansion.", "The strongest bonds, judged by their lengths, form chains, and the shortest contact between those is O–H at 1.46 Å. Between atoms other than H it is O–O at 2.50 Å.", "The magnetic order is undecided, since the lowest states are too close to rank with confidence.", "The gap depends on the order: in r²SCAN+rVV10 and on the same k-points, another state, with a net moment of 5.0 μB per formula unit, has a gap that is 0.09 eV narrower.", "The band gap is direct, at a point near k = (0.57, 0, −0.48). The valence bands are as high at Γ, to within 0.01 eV. Here k is in the reciprocal axes of the conventional cell."]}, "run_times": {"relaxation_and_ground_state": ["The learned potential PET-OMat, first guess at the structure, which DFT may not use (74 atoms): 22 s on 4 vCPUs (Intel Xeon).", "r²SCAN+rVV10 single point, 15 runs (spin-polarised): from 9 s (74 atoms, 15 k-points, light settings) to 26 s (148 atoms, 8 k-points, light settings) on 16 vCPUs, summing to 4.6 min.", "r²SCAN+rVV10 relaxation, 5 runs (74 atoms, spin-polarised): from 24 s (30 k-points, 2 steps) to 77 s (30 k-points, 13 steps) on 16 vCPUs (AMD EPYC), summing to 3.9 min.", "r²SCAN+rVV10 single point with band energies, 3 runs (74 atoms, 75 k-points, spin-polarised): from 79 s (bands at 18 k-points) to 2.1 min (bands at 59 k-points) on 16 vCPUs (AMD EPYC), summing to 5.0 min.", "Together these used 3.6 vCPU-hours."]}}